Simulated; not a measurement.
{"title": "SiH₄(g) → SiH₃* + H*, at the two atoms of one dimer (bare Si and bare Si) on Si(001)-2×1, strained by −3.0% in its plane", "sort": "dissociative adsorption", "process": "epitaxy on Si from the vapour, or its doping, pretreatment or contamination", "equation": "SiH₄(g) → SiH₃* + H*", "surface": "Si(001)-2×1, strained by −3.0% in its plane: rows of dimers, eight to a cell. It is clean. The site is the two atoms of one dimer (Si and Si), which are bare. In the equation, * marks a group on the surface.", "molecules": ["silane"], "series": [{"series": "dissociative adsorption, as the strain changes (reaction: SiH₄(g) → SiH₃* + H*; crystal: Si; face: (001)-2×1; cover of the other sites: none; at the two atoms of one dimer (bare Si and bare Si))", "what_changes": "the strain", "here": "strained by −3.0% in its plane"}, {"series": "dissociative adsorption, as the reaction changes (crystal: Si; face: (001)-2×1; cover of the other sites: none; strain: strained by −3.0% in its plane; at the two atoms of one dimer (bare Si and bare Si))", "what_changes": "the reaction", "here": "SiH₄(g) → SiH₃* + H*"}, {"series": "dissociative adsorption, as the crystal changes (reaction: SiH₄(g) → SiH₃* + H*; face: (001)-2×1; cover of the other sites: none; site: the two atoms of one dimer; strain: strained by −3.0% in its plane)", "what_changes": "the crystal", "here": "Si, at the two atoms of one dimer (bare Si and bare Si)"}], "method": {"slab": "The slab has 7 atomic layers, and was built, before its strain, at the bulk's r²SCAN+rVV10 lattice constants. Its lowest two layers are held, as is the underside's ending of H. The top's reconstruction and cover were chosen, and weren't tested against others. For this record DFT relaxed all but the 64 held atoms of the slab's 144 (Si₁₁₂H₃₂), in a periodic cell of 14.91 by 14.91 Å at 90° (2.22 nm²) that is 25 Å high.", "dft": "Plane-wave PAW DFT in our DFT code, with a cutoff of 510 eV (around which the plane waves fade out), the single k-point (0.25, 0.25), Gaussian smearing of 0.02 eV and a dipole correction. Each gas is one molecule in a box, at the same cutoff. Structures were converged on r²SCAN+rVV10's own forces, to 0.03 eV/Å unless a doubt says otherwise, by our optimiser, in which a learned potential only chooses the next point. Each energy is then a single point with a search for lower electronic states, magnetic ones included. The values in HSE06-D3(BJ), rev-vdW-DF2 and RPBE are such single points on r²SCAN+rVV10's structures, and not those methods' own minima or saddles. RPBE has no dispersion term, so can put a state that dispersion binds, as it does a large adsorbed molecule, far too high.", "search": "Paths were searched with the potential PET-MAD (PET-MAD-S 1.6, learned from r²SCAN without spin), with D3(BJ) added. From 2 choices of reacting atoms it relaxed 193 poses with the bonds half made, tried to climb from 7 of them to saddles, and drove the bonds from 20 other starts, and found 13 paths, repeats included. Some of those tries were on this slab with its other bare atoms of group IV capped by H, since the potential can let them catch the fragments. A saddle from there was only a first guess on the bare slab. 2 of the lowest paths were then tried in DFT. The record gives one that runs downhill from the gas if there is one, and otherwise the lowest, preferring those without side reactions. Each saddle has a negative curvature in DFT, and was followed down on both sides. A lower path, or another reaction altogether, may exist. Any barrier between the gas and the path's start wasn't searched for in DFT.", "zero_point_terms": "They are harmonic, from the vibrations of 11 atoms at and around the reacting bonds, with all the others held. Each is for r²SCAN+rVV10's own states, and needn't suit a method whose value is between others.", "warnings": "The optimiser's points go through the program's interface for dynamics, which can warn of a trajectory's energy whenever the search jumps to an unrelated structure. A real change of electronic state at a given structure shows against its single point, and is then listed as a doubt."}, "known_errors": ["This sort of step missed our check against measurements. Against 3 measured activation energies of hydrides' and HCl's sticking on Si(001) and Ge(001), with zero-point terms added and the lowest of our mechanisms for each, r²SCAN+rVV10 was off by 0.33 eV on average (98% of their mean size), and too low in each. On the same structures the error was 0.26 eV (77%) in HSE06-D3(BJ), 0.21 eV (62%) in rev-vdW-DF2, 0.19 eV (57%) in RPBE. An apparent activation energy of sticking is only a rough measure of the saddle's energy from the gas.", "In 94 random steps of this kind, a second search with two to four times the tries found a path more than 0.1 eV lower, or one with no barrier, in 6, where barriers averaged 1.0 eV. Six slower ones hadn't ended, and neither search can find a mechanism that wasn't among its routes.", "On our structures, mostly of non-metals, VASP's single points repeated 133 of r²SCAN+rVV10's barriers to 0.008 eV on average (1% of their mean size), and 159 reaction energies to 0.012 eV (1%). A finer k-mesh moved such values by under 0.01 eV on average (under 1%), and by 0.17 eV at most.", "Energies are electronic ones, extrapolated to no smearing, with no zero-point, thermal or entropy terms and no spin–orbit coupling. They hold for this slab and coverage, and the slab's size wasn't varied for this case."], "reacting_bonds": {"site_and_mechanism": "SiH₃ goes to a surface Si atom and H to the other", "bonds_to_form": ["Si145–Si11", "H146–Si12"], "bonds_to_break": ["Si145–H146"]}, "outcome": "One saddle was found on the path.", "values": [{"quantity": "barrier", "definition": "The energy of the saddle less that of the path's start.", "eV": {"r²SCAN+rVV10": 0.3, "HSE06-D3(BJ)": 0.34, "rev-vdW-DF2": 0.38, "RPBE": 0.35}, "agreement": "The slab's 3 methods with dispersion span 0.08 eV, or 27% of r²SCAN+rVV10's value.", "zero_point_term_to_add_eV": {"r²SCAN+rVV10": -0.02}}, {"quantity": "saddle's energy from the gas", "definition": "The energy of the saddle less that of the reactants apart. It's negative where the saddle lies below the gas's level.", "eV": {"r²SCAN+rVV10": -0.12, "HSE06-D3(BJ)": -0.19, "rev-vdW-DF2": 0.01, "RPBE": 0.37}, "agreement": "The slab's 3 methods with dispersion lie on both sides of zero, and span 0.20 eV, or 167% of r²SCAN+rVV10's value. RPBE, without dispersion, has the opposite sign to r²SCAN+rVV10.", "zero_point_term_to_add_eV": {"r²SCAN+rVV10": 0.02}}, {"quantity": "reverse barrier", "definition": "The energy of the saddle less that of the path's end.", "eV": {"r²SCAN+rVV10": 2.09, "HSE06-D3(BJ)": 2.1, "rev-vdW-DF2": 1.99, "RPBE": 1.96}, "agreement": "The slab's 3 methods with dispersion span 0.11 eV, or 5% of r²SCAN+rVV10's value.", "zero_point_term_to_add_eV": {"r²SCAN+rVV10": -0.04}}, {"quantity": "adsorption energy", "definition": "The energy of the path's start less that of the reactants apart. It's negative where the gas binds, before it reacts. Only places near the reacting sites were searched.", "eV": {"r²SCAN+rVV10": -0.42, "HSE06-D3(BJ)": -0.53, "rev-vdW-DF2": -0.37, "RPBE": 0.02}, "agreement": "The slab's 3 methods with dispersion agree on the sign, and span 0.16 eV, or 38% of r²SCAN+rVV10's value.", "zero_point_term_to_add_eV": {"r²SCAN+rVV10": 0.04}}, {"quantity": "reaction energy", "definition": "The energy of the path's end less that of the reactants apart. It's negative where the step releases energy. The product is the minimum in which this path ends, and may not be the lowest.", "eV": {"r²SCAN+rVV10": -2.21, "HSE06-D3(BJ)": -2.29, "rev-vdW-DF2": -1.98, "RPBE": -1.59}, "agreement": "The slab's 3 methods with dispersion agree on the sign, and span 0.31 eV, or 14% of r²SCAN+rVV10's value. RPBE, without dispersion, has the same sign as r²SCAN+rVV10.", "zero_point_term_to_add_eV": {"r²SCAN+rVV10": 0.06}}], "rate_constants": {"about": "log₁₀ of rates in s⁻¹ over one saddle at one site, by harmonic transition-state theory. Each takes its method's energies, and r²SCAN+rVV10's quantum vibrations of the atoms that the zero-point terms cover, with those under 50 cm⁻¹ raised to that. The spread is that of the methods with dispersion. It isn't the whole error, since tunnelling, other paths, anharmonic motion and the other atoms' entropy are left out. None is given where a barrier is too low for the theory, or from a molecule that the method binds by under 3kT. They haven't been checked against measurements, and aren't rates of growth or etching.", "tables": [{"of": "From the gas over the saddle. It's for a free site and an ideal gas at 1 Torr, and holds while adsorbed molecules mostly desorb again. None is given where they would mostly fill the site.", "rates": [{"celsius": 400, "log10_per_second": {"r²SCAN+rVV10": 3.4, "HSE06-D3(BJ)": 3.8, "rev-vdW-DF2": 2.4, "RPBE": -0.4}, "spread_in_decades": 1.4}, {"celsius": 600, "log10_per_second": {"r²SCAN+rVV10": 3.3, "HSE06-D3(BJ)": 3.7, "rev-vdW-DF2": 2.6, "RPBE": 0.4}, "spread_in_decades": 1.1}, {"celsius": 800, "log10_per_second": {"r²SCAN+rVV10": 3.3, "HSE06-D3(BJ)": 3.6, "rev-vdW-DF2": 2.7, "RPBE": 1.0}, "spread_in_decades": 0.9}, {"celsius": 1000, "log10_per_second": {"r²SCAN+rVV10": 3.4, "HSE06-D3(BJ)": 3.6, "rev-vdW-DF2": 2.9, "RPBE": 1.4}, "spread_in_decades": 0.7}]}, {"of": "From the path's start over the saddle. The molecule can desorb instead, so this doesn't rank gases by how readily they react.", "rates": [{"celsius": 400, "log10_per_second": {"r²SCAN+rVV10": 9.9, "HSE06-D3(BJ)": 9.5, "rev-vdW-DF2": 9.3, "RPBE": null}, "spread_in_decades": 0.6}, {"celsius": 600, "log10_per_second": {"r²SCAN+rVV10": 10.3, "HSE06-D3(BJ)": 10.1, "rev-vdW-DF2": 9.9, "RPBE": null}, "spread_in_decades": 0.4}, {"celsius": 800, "log10_per_second": {"r²SCAN+rVV10": 10.6, "HSE06-D3(BJ)": 10.4, "rev-vdW-DF2": 10.3, "RPBE": null}, "spread_in_decades": 0.3}, {"celsius": 1000, "log10_per_second": {"r²SCAN+rVV10": 10.9, "HSE06-D3(BJ)": 10.7, "rev-vdW-DF2": 10.5, "RPBE": null}, "spread_in_decades": 0.4}]}, {"of": "Backwards from the path's end over the saddle.", "rates": [{"celsius": 400, "log10_per_second": {"r²SCAN+rVV10": -2.8, "HSE06-D3(BJ)": -2.9, "rev-vdW-DF2": -2.1, "RPBE": -1.9}, "spread_in_decades": 0.8}, {"celsius": 600, "log10_per_second": {"r²SCAN+rVV10": 0.7, "HSE06-D3(BJ)": 0.7, "rev-vdW-DF2": 1.3, "RPBE": 1.4}, "spread_in_decades": 0.6}, {"celsius": 800, "log10_per_second": {"r²SCAN+rVV10": 2.9, "HSE06-D3(BJ)": 2.9, "rev-vdW-DF2": 3.4, "RPBE": 3.5}, "spread_in_decades": 0.5}, {"celsius": 1000, "log10_per_second": {"r²SCAN+rVV10": 4.5, "HSE06-D3(BJ)": 4.4, "rev-vdW-DF2": 4.9, "RPBE": 5.0}, "spread_in_decades": 0.5}]}]}, "notes": ["HSE06-D3(BJ)'s values are less sure, since the program warned of the surface before the step, the path's start, the saddle and the path's end (dispersion reference change)."], "states": {"about": "All of these are r²SCAN+rVV10's, unless a key names another method. An atom's number is its place in the cell, and a bonded neighbour is any atom within about 1.3 times the sum of the covalent radii, which at a saddle can be a mere contact. Energies count from the surface before the step, with any arriving gas far away. An imaginary wavenumber is from DFT's curvature along a direction that the optimiser's model gave, so its size is a lower limit. Stiff vibrations are the harmonic ones above 1300 cm⁻¹, of the atoms around the reacting bonds alone. Bader's charges are left out where their basins were doubtful, and on a slab with covalent bonds between like atoms, where their signs can mislead. Löwdin's are on another scale, and are too positive by the electrons that their orbitals miss, as their mean shows. A slab's gap and edges are those of the whole thin slab at its k-points, surface states and underside included, so they aren't the material's own. Those points omit Γ, so they can overstate even the slab's gap, and serve only to compare states. Where a molecule has no bound empty level, its LUMO is a state of its box. The dipole is the whole cell's, and is positive where its positive end is on top.", "in_order": [{"state": "the surface before the step", "is": "a minimum", "bonded_neighbours_Å": {"Si11": "Si12 2.34, Si23 2.37, Si27 2.37", "Si12": "Si24 2.30, Si28 2.30, Si11 2.34"}, "loewdin_charges_e": {"Si11": -0.12, "Si12": 0.26, "mean of all atoms": 0.04}, "gap_eV": {"r²SCAN+rVV10": 0.88, "HSE06-D3(BJ)": 1.29}, "band_edges_from_the_vacuum_eV": {"r²SCAN+rVV10": {"highest_filled": -5.46, "lowest_empty": -4.58}, "HSE06-D3(BJ)": {"highest_filled": -5.64, "lowest_empty": -4.36}}, "dipole_e_Å": -0.28}, {"state": "the arriving gas", "is": "a molecule of SiH₄", "lengths_Å": {"Si145–H146": 1.48}, "stiff_vibrations_per_cm": [2237, 2242, 2243, 2244], "bonded_neighbours_Å": {"Si145": "H148 1.48, H147 1.48, H146 1.48, H149 1.48", "H146": "Si145 1.48"}, "loewdin_charges_e": {"Si145": 0.56, "H146": -0.08, "mean of all atoms": 0.05}, "homo_lumo_gap_eV": {"r²SCAN+rVV10": 8.81, "HSE06-D3(BJ)": 9.0}}, {"state": "the path's start", "is": "a minimum", "energy_eV": -0.42, "lengths_Å": {"Si145–Si11": 3.69, "H146–Si12": 1.81, "Si145–H146": 1.55}, "stiff_vibrations_per_cm": [1861, 2237, 2279, 2294], "bonded_neighbours_Å": {"Si11": "Si27 2.37, Si23 2.37, Si12 2.39", "Si12": "H146 1.81, Si28 2.32, Si24 2.32, Si11 2.39", "Si145": "H148 1.47, H149 1.47, H147 1.48, H146 1.55", "H146": "Si145 1.55, Si12 1.81"}, "loewdin_charges_e": {"Si11": -0.18, "Si12": 0.25, "Si145": 0.66, "H146": -0.09, "mean of all atoms": 0.04}, "gap_eV": {"r²SCAN+rVV10": 0.91, "HSE06-D3(BJ)": 1.32}, "dipole_e_Å": 0.1}, {"state": "the saddle", "is": "a saddle", "energy_eV": -0.12, "lengths_Å": {"Si145–Si11": 2.75, "H146–Si12": 1.59, "Si145–H146": 1.75}, "angles_deg": {"H146–Si145–Si11": 82, "Si145–H146–Si12": 114}, "imaginary_wavenumber_per_cm": 184, "stiff_vibrations_per_cm": [1757, 2135, 2205, 2244], "bonded_neighbours_Å": {"Si11": "Si27 2.35, Si23 2.35, Si12 2.39, Si145 2.75", "Si12": "H146 1.59, Si28 2.32, Si24 2.33, Si11 2.39, Si145 2.80", "Si145": "H149 1.48, H148 1.48, H147 1.50, H146 1.75, Si11 2.75, Si12 2.80", "H146": "Si12 1.59, Si145 1.75"}, "loewdin_charges_e": {"Si11": -0.16, "Si12": 0.22, "Si145": 0.63, "H146": -0.04, "mean of all atoms": 0.04}, "gap_eV": {"r²SCAN+rVV10": 0.92, "HSE06-D3(BJ)": 1.31}, "dipole_e_Å": -0.07}, {"state": "the path's end", "is": "a minimum", "energy_eV": -2.21, "lengths_Å": {"Si145–Si11": 2.33, "H146–Si12": 1.49, "Si145–H146": 4.17}, "stiff_vibrations_per_cm": [2162, 2186, 2209, 2220], "bonded_neighbours_Å": {"Si11": "Si145 2.33, Si23 2.33, Si27 2.34, Si12 2.40", "Si12": "H146 1.49, Si28 2.33, Si24 2.33, Si11 2.40", "Si145": "H147 1.48, H149 1.49, H148 1.49, Si11 2.33", "H146": "Si12 1.49"}, "loewdin_charges_e": {"Si11": 0.03, "Si12": 0.17, "Si145": 0.43, "H146": -0.04, "mean of all atoms": 0.04}, "gap_eV": {"r²SCAN+rVV10": 0.91, "HSE06-D3(BJ)": 1.32}, "dipole_e_Å": -0.18}]}, "structures": {"about": "Positions in Å of the reacting groups and the atoms that hold them, with the vacuum along +z. The slab is periodic in its plane, so two bonded atoms may be printed a cell apart. The minima and saddles are r²SCAN+rVV10's.", "the path's start": "Si11 7.98 7.46 15.53; Si12 10.27 7.46 14.86; Si23 7.55 5.72 13.97; Si24 11.08 5.48 13.95; Si27 7.55 9.19 13.97; Si28 11.08 9.43 13.95; Si145 10.83 7.46 17.87; H146 11.25 7.46 16.38; H147 12.13 7.46 18.57; H148 10.05 8.69 18.10; H149 10.06 6.22 18.10", "the saddle": "Si11 8.04 7.45 15.39; Si12 10.39 7.46 14.93; Si23 7.55 5.66 13.95; Si24 11.08 5.46 13.95; Si27 7.55 9.24 13.95; Si28 11.08 9.45 13.95; Si145 9.64 7.51 17.63; H146 10.92 7.46 16.43; H147 10.89 7.56 18.45; H148 8.95 8.78 17.93; H149 9.00 6.22 17.99", "the path's end": "Si11 8.18 7.45 15.22; Si12 10.57 7.45 15.19; Si23 7.56 5.63 13.90; Si24 11.08 5.53 13.98; Si27 7.55 9.28 13.91; Si28 11.08 9.38 13.98; Si145 6.99 7.39 17.23; H146 11.11 7.45 16.58; H147 7.40 8.49 18.14; H148 5.55 7.55 16.90; H149 7.18 6.08 17.90"}, "run_times": ["relaxations with the learned potential PET-MAD and D3(BJ) (144 atoms): 42 s on 8 vCPUs (AMD EPYC).", "r²SCAN+rVV10 relaxation in our DFT code, with the learned potential PET-MAD choosing the steps, 4 runs (144 to 149 atoms): 58 to 129 s each on 16 vCPUs (AMD EPYC, Intel Xeon).", "r²SCAN+rVV10 single point in our DFT code, with a search for lower electronic states, 7 runs (144 to 149 atoms): 122 to 222 s each on 16 vCPUs (AMD EPYC).", "search for the step's paths with the learned potential PET-MAD and D3(BJ), 2 runs (149 to 163 atoms): 3,101 to 5,051 s each on 16 vCPUs (AMD EPYC).", "r²SCAN+rVV10 relaxation of a molecule in our DFT code, with the learned potential PET-MAD choosing the steps (5 atoms): 19 s on 8 vCPUs (AMD EPYC).", "r²SCAN+rVV10 single point of a molecule in our DFT code, with a search for lower electronic states (5 atoms): 20 s on 8 vCPUs (AMD EPYC).", "r²SCAN+rVV10 search for saddles and their ends in our DFT code, with the learned potential PET-MAD choosing the steps (149 atoms): 1,116 s on 16 vCPUs (AMD EPYC).", "rev-vdW-DF2 single point of a molecule in our DFT code, with a search for lower electronic states (5 atoms): 10 s on 8 vCPUs (AMD EPYC).", "RPBE single point of a molecule in our DFT code, with a search for lower electronic states (5 atoms): 6 s on 8 vCPUs (AMD EPYC).", "HSE06-D3(BJ) single point of a molecule in our DFT code, with a search for lower electronic states (5 atoms): 15 s on 8 vCPUs (AMD EPYC).", "rev-vdW-DF2 single point in our DFT code, with a search for lower electronic states (144 atoms): 62 s on 16 vCPUs (AMD EPYC).", "RPBE single point in our DFT code, with a search for lower electronic states (144 atoms): 66 s on 16 vCPUs (AMD EPYC).", "HSE06-D3(BJ) single point in our DFT code, with a search for lower electronic states (144 atoms): 20 s on one H200.", "rev-vdW-DF2 single points on 3 structures in our DFT code, with a search for lower electronic states (149 atoms): 229 s on 16 vCPUs (AMD EPYC).", "RPBE single points on 3 structures in our DFT code, with a search for lower electronic states (149 atoms): 164 s on 16 vCPUs (AMD EPYC).", "HSE06-D3(BJ) single points on 3 structures in our DFT code, with a search for lower electronic states (149 atoms): 52 s on one H200.", "r²SCAN+rVV10 force constants by finite differences in our DFT code, 4 runs (144 to 149 atoms): 403 to 922 s each on 16 vCPUs (AMD EPYC).", "r²SCAN+rVV10 force constants by finite differences in our DFT code (5 atoms): 48 s on 8 vCPUs (AMD EPYC)."]}